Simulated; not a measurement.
{"formula": "Pb7O4(BO3)Br3", "space_group": "C2/c", "property": "the gap and the moments in a hybrid functional", "method": {"name": "a hybrid functional, starting from the crystal as relaxed in r²SCAN", "program": "dft", "settings": {"hybrid": "PBE0"}, "run_in": "PBE0", "as_run": ["The DFT code calculated the crystal as relaxed in r²SCAN, with no atom moved, in PBE0, which has 25% exact exchange at every range, with the rest of exchange and correlation from PBE."], "in_general": "Bands and any moments are made self-consistent in the hybrid from the ground state's magnetic order, with atoms held and without spin–orbit coupling. The less a crystal screens, the more exact exchange it needs. In our tests against 125 nonmagnetic solids' measured gaps, HSE06 was mostly nearer where PBE0 gave under 5 eV, which averaged 0.5 too wide. PBE0 was nearer above. Beyond 6.5 eV both fell short. The DFT code gives the levels and the moments, and our own scripts find the band edges among them.", "caveats": ["Spin–orbit coupling, which is left out, may narrow this gap. In our tests on 186 insulators with lead, pooled over methods from PBE and r²SCAN to hybrids and G₀W₀, it took 0.3 eV off the gap in the median, and up to 1.4."]}, "notes": ["The DFT code calculated the crystal as relaxed in r²SCAN, with no atom moved, in PBE0, which has 25% exact exchange at every range, with the rest of exchange and correlation from PBE."], "values": {"band_gap_by_PBE0_in_eV": 3.49}, "structure": {"cell": {"a": 16.476, "b": 8.943, "c": 21.545, "beta": 98.27}, "sites": [["Pb", "8f", 0.0316, 0.1526, 0.9477], ["Pb", "8f", 0.0387, 0.2394, 0.1138], ["Pb", "8f", 0.1109, 0.461, 0.5147], ["Pb", "8f", 0.115, 0.368, 0.6816], ["Pb", "8f", 0.1424, 0.2312, 0.283], ["Pb", "8f", 0.1885, 0.0654, 0.5773], ["Pb", "8f", 0.2315, 0.1677, 0.8543], ["B", "8f", 0.2173, 0.0039, 0.7143], ["O", "8f", 0.0155, 0.3468, 0.0187], ["O", "8f", 0.065, 0.0445, 0.0496], ["O", "8f", 0.1019, 0.2614, 0.5884], ["O", "8f", 0.1424, 0.4222, 0.1234], ["O", "8f", 0.1901, 0.1066, 0.1717], ["O", "8f", 0.2289, 0.031, 0.2776], ["O", "8f", 0.2317, 0.1463, 0.6945], ["Br", "4c", 0.25, 0.25, 0], ["Br", "4e", 0, 0.9641, 0.25], ["Br", "8f", 0.0737, 0.4627, 0.8491], ["Br", "8f", 0.1694, 0.1397, 0.4152]], "relaxed_in": "r²SCAN", "starting_structure": "a measured one from the Crystallography Open Database"}, "notes_on_the_results": {"notes": ["Band gap (PBE0): 3.49 eV, indirect, from a point near k = (0.13, 0.4, 0) to Γ. At their nearest, the two edges' k-points lie 0.29 Å⁻¹ apart. The least direct gap is 3.54 eV, at Γ. Spin–orbit coupling, which is left out, may narrow this gap. In our tests on 186 insulators with lead, pooled over methods from PBE and r²SCAN to hybrids and G₀W₀, it took 0.3 eV off the gap in the median, and up to 1.4. r²SCAN's own gap is 2.31 eV, and its least direct gap is 2.35 eV. Here k is in the reciprocal axes of the conventional cell."]}, "run_times": {"this_calculation": ["PBE0 single point with band energies (72 atoms, 4 k-points, bands at 1 k-point): 73 s on 32 vCPUs (AMD EPYC)."]}}